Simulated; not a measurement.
{"formula": "Ca3Ag4Zn4", "space_group": "C2/m", "property": "optical response and colour of a metal", "method": {"name": "r²SCAN", "program": "dft", "known_error": "In our tests on 21 metals, its reflectance near 633 nm missed the measured one by 4 percentage points in the median, but by 19 to 28 in copper, TiN and AuAl₂, and in an earlier test by 38 in VN."}, "notes": ["The spectrum is that of independent particles, without local fields or spin–orbit coupling. The free electrons' damping isn't calculated, but taken as 0.1 eV. The transitions between bands are smeared by 0.1 eV, and their lifetimes, which would smooth peaks and dips, are left out.", "A reflectance is a flat surface's at normal incidence, and the colour is that of its mirror reflection in daylight. They and ε are means over polarisations. The film is free-standing and has that mean ε, and the sunlight is AM1.5G. The sphere is far smaller than the wavelength, and a value for a range is a mean over photon energy.", "r²SCAN puts the filled d bands of Ag too high, so any transitions from them begin too low, in a true metal by some tenths of an eV.", "The lowest plasmon is taken as the first energy at which ε₁ rises through zero with an ε₂ under 2, or under 5 if that zero is sharp. The strongest peak of energy loss can lie far higher. Over 8 eV ε₁ often grazes zero, so the plasmon can be many eV wide, and another zero could have counted. Its energy hasn't been tested against measurement.", "The remaining notes are on the crystal's structure and ground state.", "The crystal's structure is within 0.1 Å of space group Immm."], "structure": {"cell": {"a": 27.824, "b": 3.897, "c": 4.437, "beta": 98.93}, "sites": [["Ca", "2a", 0, 0, 0], ["Ca", "4i", 0.1466, 0, 0.6427], ["Ag", "4i", 0.309, 0, 0.8145], ["Ag", "4i", 0.4498, 0, 0.4518], ["Zn", "4i", 0.2547, 0, 0.2605], ["Zn", "4i", 0.4029, 0, 0.9063]], "relaxed_in": "r²SCAN", "starting_structure": "a calculated one from the Alexandria database"}, "values": {"unscreened_plasma_energy_of_free_electrons_eV": 5.17, "least_unscreened_plasma_energy_over_polarisations_eV": 4.72, "polarisation_of_plasmon_and_onset": "in the direction in which the crystal conducts best", "lowest_plasmon_eV": 9.1, "interband_onset_eV": null, "reflectance_percent": {"450 nm": 74, "550 nm": 76, "633 nm": 78, "650 nm": 78}, "permittivity_at_633_nm": {"ε1": -15, "ε2": 7.9}, "interband_ε2": {"0.5 eV": 112, "0.75 eV": 58, "1 eV": 32, "1.25 eV": 23, "1.5 eV": 15, "2 eV": 7.4, "3 eV": 3.3, "5 eV": 3.5}, "plasmonic_quality_−ε1/ε2_at_633_nm": 1.9, "colour_CIELAB": {"L*": 90, "a*": 0, "b*": 2, "C*": 2}, "sunlight_absorbed_by_an_opaque_piece_percent": 20, "daylight_through_a_10_nm_film_percent": 40, "width_of_hyperbolic_range_eV": 0.0, "absorption_of_a_small_sphere_in_water_um2_per_um3": {"400 to 700 nm": 25, "700 to 1350 nm": 2.9}, "mean_interband_ε2_from_800_to_2500_nm": 42}, "ground_state": {"method": "r²SCAN", "program": "dft", "energy_above_hull_meV_per_atom": 47, "magnetic_order": "none"}, "notes_on_the_results": {"notes": ["The free electrons' plasma energy is 5.17 eV (5.8 nearly perpendicular to the ab plane, 4.9 along b and 4.7 at 4° from a). The plasmon is given for light polarised in the direction in which the crystal conducts best. That polarisation's ε₁ first rises through zero at 4.78 eV, but with an ε₂ of 2.7 that is too damped to count as a plasmon. With such a loss a zero counts only if its width is under a fifth of its energy, and this one's width is 1.81 eV. The lowest zero that is sharp, or has little loss, is the plasmon at 9.10 eV.", "Up to 8 eV, the mean ε₂ of the transitions between bands has a local peak of 3.7 at 5.4 eV. For light polarised in the direction in which the crystal conducts best, the ε₂ of the transitions between bands is already over 1 at 0.3 eV, the lowest energy that is looked at, so no onset is given. A clear window, in which it stays under 1 just above the plasmon, is looked for only where the plasmon lies under 5 eV.", "At 633 nm, by axis, ε is −19 + 6.2i nearly perpendicular to the bc plane, −17 + 7.7i at 4° from c and −7.3 + 9.7i along b. Depending on the polarisation, the reflectance runs from 62 to 88%, a contrast of 26 points.", "Between 0.5 and 5 eV, a small sphere of it in water absorbs with its most prominent peak at 3.48 eV, where its cross-section for each volume is 185 μm² per μm³ and ε is −3.8 + 1.6i for the polarisation that absorbs most. The sphere's plasmon needs ε₁ near −3.5 and a small ε₂.", "From 4.78 eV to 6.12 eV, ε₁ is negative for one polarisation and positive for another, and that is the widest of several such stretches. But to count as hyperbolic it has to be larger in size than ε₂ in both, and no such range is 0.05 eV wide. Within that stretch it comes nearest at 5.68 eV, where ε is −1.4 + 3.6i perpendicular to the bc plane and 0.55 + 3.3i along b."]}, "run_times": {"this_property": ["r²SCAN single point with independent-particle optics (11 atoms, 288 k-points, 164 bands, k·p interpolation between the k-points): 93 s on 16 vCPUs (AMD EPYC)."]}}